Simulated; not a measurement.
{"formula": "NbIrGe", "space_group": "Pnma", "property": "relaxed structure and formation energy", "method": {"name": "r²SCAN", "program": "our DFT code", "known_error": "On alloys and other crystals with few anions or none in our tests, it missed measured formation enthalpies by 0.05 eV per atom and volumes by 1.5% on average. Its competing phases and elements may have used one too. Put on one zero, their energies agreed within 0.13 meV per atom in nine of ten, but about one magnetic run in fifty ended in another state."}, "notes": ["A learned potential took the relaxation's first steps, and DFT finished it. No distortion of lower symmetry was looked for, except any that an order of spins or orbitals brings, so the crystal may be unstable against one.", "The values with spin–orbit coupling rest on a further run, with no atom moved. All the others leave it out. In our tests on six compounds, our DFT code and VASP differed by 0.01 eV per atom on average in the coupling's effect on the formation energy.", "The hull is built from a list of measured and predicted phases of these elements, in the same method. Most of those were relaxed by a learned potential and then loosely by DFT, which in a few left the potential's cell as it was.", "In our tests the cohesive energies of 22 transition metals missed by 0.4 eV per atom on average, and a compound carries its elements' errors in proportion.", "The states at the Fermi level are averaged over about 0.1 eV.", "The formation energy is relative to bcc Nb, fcc Ir and diamond Ge.", "A real form can lie above another if it is made at high pressure or temperature. DFT can also misrank two forms, as r²SCAN puts rutile above anatase, and hcp Co above bcc."], "values": {"formation_energy_eV_per_atom": -0.589, "energy_above_hull_meV_per_atom": 138, "cohesive_energy_eV_per_atom": 6.4, "band_gap_eV": 0.0, "states_at_fermi_level_per_eV_per_atom": 0.2, "unenhanced_sommerfeld_coefficient_mJ_per_K2_per_mol_of_atoms": 0.46, "density_g_per_cm3": 12.71, "volume_Å3_per_atom": 15.58, "magnetic_order": "none", "formation_energy_with_spin_orbit_eV_per_atom": -0.579, "band_gap_with_spin_orbit_eV": 0.0, "states_at_fermi_level_with_spin_orbit_per_eV_per_atom": 0.21, "dimensions_of_bonding": 3, "is_polar": false, "nearest_neighbours_Å": {"Ir–Ge": 2.45, "Nb–Ge": 2.7}, "neighbours": {"Nb": "5 Ge (1 at 2.70, 2 at 2.72 and 2 at 2.81 Å), 6 Ir (3 at 2.95, 2 at 3.02 and 1 at 3.05 Å) and 4 Nb (2 at 3.29 and 2 at 3.42 Å)", "Ir": "4 Ge (1 at 2.45, 2 at 2.46 and 1 at 2.52 Å), 2 Ir at 2.85 Å and 6 Nb (3 at 2.95, 2 at 3.02 and 1 at 3.05 Å) [distorted cuboctahedron]", "Ge": "4 Ir (1 at 2.45, 2 at 2.46 and 1 at 2.52 Å) and 5 Nb (1 at 2.70, 2 at 2.72 and 2 at 2.81 Å)"}, "shortest_distances_of_other_pairs_Å": {"Ge–Ge": 3.75}, "lowest_mixture_of_other_formulas": [{"formula": "Nb5Ge3", "space_group": "I4/mcm", "share_of_atoms": 0.429, "formation_energy_eV_per_atom": -0.555, "structure_is_from": "Alexandria"}, {"formula": "Ir4Ge5", "space_group": "P-4c2", "share_of_atoms": 0.31, "formation_energy_eV_per_atom": -0.355, "structure_is_from": "the Materials Project"}, {"formula": "NbIr3", "space_group": "P6_3/mmc", "share_of_atoms": 0.261, "formation_energy_eV_per_atom": -0.687, "structure_is_by_analogy": true}], "energy_above_that_mixture_meV_per_atom": -62}, "measured": ["Measured at an unlisted temperature: a = 6.455 Å, b = 3.892 Å and c = 7.411 Å (Zeitschrift für Naturforschung B 56, 463, 2001; COD 7222612). The relaxed volume is 0.4% larger. In the measured cell, the relaxed fractional coordinates put every atom within 0.02 Å of its measured place.", "Measured: volume 15.52 Å³/atom (diffraction)."], "structure": {"cell": {"a": 6.491, "b": 3.887, "c": 7.41}, "sites": [["Nb", "4c", 0.0255, 0.25, 0.1776], ["Ir", "4c", 0.1434, 0.25, 0.5623], ["Ge", "4c", 0.2608, 0.25, 0.8767]], "relaxed_in": "r²SCAN", "before_relaxation": {"source": "a measured one from the Crystallography Open Database", "space_group": "Pnma", "cell": {"a": 6.455, "b": 3.892, "c": 7.411}, "sites": [["Nb", "4c", 0.0254, 0.25, 0.1787], ["Ir", "4c", 0.145, 0.25, 0.5618], ["Ge", "4c", 0.2611, 0.25, 0.8753]]}}, "notes_on_the_results": {"notes": ["The crystal lies 138 meV per atom above another structure of this formula, one from Alexandria in space group F-43m. That structure has a formation energy of −0.727 eV per atom and 17.9 Å³ per atom, and is listed with 3 atoms in its primitive cell. On its own mesh of k-points, that structure's gap is 1.0 eV in r²SCAN (a full calculation, which looks between those k-points, may find it up to 1 eV narrower, or closed).", "The NbIr₃ in the mixture lies 9 meV per atom below a measured form, which is in space group Pm-3m (COD 1538111).", "The relaxed crystal is itself among the listed phases, one from the Materials Project, and the Materials Project or the COD lists a sample in its space group.", "No lower state came from starting with parallel spins.", "It has no gap, as the valence and conduction bands overlap, by at least 0.40 eV.", "With spin–orbit coupling it has no gap, as the valence and conduction bands overlap by at least 0.33 eV. Without it there is none, as they overlap by at least 0.40 eV. The two overlaps come from different k-points, so a change in them needn't all be the coupling's."]}, "run_times": {"relaxation_and_ground_state": ["Our DFT code, r²SCAN single point, 5 runs (12 atoms): from 12 s (168 k-points, light settings) to 29 s (480 k-points) on 4 vCPUs (AMD EPYC), summing to 92 s.", "Our DFT code, r²SCAN relaxation (12 atoms, 224 k-points, 5 steps): 12 s on 16 vCPUs (AMD EPYC).", "Our DFT code, r²SCAN single point with band energies, 2 runs (12 atoms, 240 k-points): 13 s (bands at 220 k-points) and 25 s (bands at 692 k-points) on 16 vCPUs (AMD EPYC).", "Our DFT code, r²SCAN single point with band energies, 2 runs (12 atoms, 240 k-points): 18 s (bands at 10 k-points) and 21 s (bands at 29 k-points) on 4 vCPUs (AMD EPYC).", "Our DFT code, r²SCAN single point with density of states (12 atoms, 108 k-points, 864-point k-mesh for the density of states): 10 s on 16 vCPUs (AMD EPYC).", "Our DFT code, r²SCAN+SOC single point with density of states (12 atoms, 108 k-points, 864-point k-mesh for the density of states): 27 s on 16 vCPUs (AMD EPYC).", "Our DFT code, r²SCAN+SOC single point with band energies (12 atoms, 108 k-points, bands at 14 k-points): 15 s on 16 vCPUs (AMD EPYC).", "Together these used 36 vCPU-minutes."]}}